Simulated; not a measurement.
{"formula": "RbCaLaCl6", "space_group": "P-31c", "property": "Bader charges", "method": {"name": "r²SCAN+rVV10, with Bader's analysis of the density", "program": "our DFT code", "known_error": "In our tests on over 100 crystals, our DFT code's and VASP's mean charges of an element differed by 0.01 e in the median, and by about 0.3 e at most, in perchlorates, where our DFT code's match a calculation with all the electrons."}, "notes": ["A Bader charge is not an oxidation state: in a salt it's usually smaller, and in an alloy it also counts how the atoms share the space.", "Our own script averages the atoms' charges, and gives any maximum of the density on a bond between two like atoms of a non-metal or metalloid to those atoms.", "The remaining notes are on the crystal's structure and ground state.", "The gap of a halide in r²SCAN+rVV10 is typically 25 to 35% too narrow, by our tests."], "values": {"mean_charges_e": {"Rb": 0.89, "Ca": 1.6, "La": 2.13, "Cl": -0.77}, "mean_basin_volumes_Å3": {"Rb": 29.2, "Ca": 13.1, "La": 21.0, "Cl": 38.0}}, "structure": {"cell": {"a": 7.283, "c": 13.243}, "sites": [["Rb", "2b", 0, 0, 0], ["Ca", "2c", "1/3", "2/3", 0.25], ["La", "2d", "2/3", "1/3", 0.25], ["Cl", "12i", 0.0067, 0.3775, 0.1338]], "relaxed_in": "r²SCAN+rVV10", "starting_structure": "a calculated one from the Alexandria database"}, "ground_state": {"method": "r²SCAN+rVV10", "program": "our DFT code", "energy_above_hull_meV_per_atom": 74, "magnetic_order": "none"}, "notes_on_the_results": {"notes": ["The basins leave out 4% of the cell, where the density is under 0.001 electrons per bohr³."]}, "run_times": {"this_property": ["Our DFT code, r²SCAN+rVV10 single point with Bader charges (18 atoms, 75 k-points): 8 s on 16 vCPUs (AMD EPYC)."]}}